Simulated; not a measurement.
{"formula": "CaZn5Al7", "space_group": "Imm2", "property": "orbital make-up of the electronic states", "method": {"name": "r²SCAN, with Löwdin's projections of the states", "program": "our DFT code", "known_error": "In our tests on 61 crystals, our DFT code and VASP agreed within 0.05 eV on a centre and 1 point on a share nine times in ten, but another choice of orbitals often changes a share by 10 to 60% of itself, and typically moves a centre by 0.1 eV, or by 0.3 for an early metal's d and 0.7 for a metal's p."}, "notes": ["Our DFT code projects the states on free atoms' orbitals, made orthogonal by Löwdin's method, and our own script averages over energy, so counts and shares are approximate.", "A shell's centre is the mean energy of the middle 80% of its filled states, over all its element's atoms, and its marks are the means around their 10% and 90% points. Its count includes its share of the bonds, so a formally empty shell has one too.", "In our tests against measurement (in arXiv:1505.05245 and arXiv:2007.11150), r²SCAN put the d states of Zn and Cd 1.6 to 3.2 eV too high.", "Energies are from the Fermi level, and states are counted down to −17 eV. A shell may have gaps between its marks, so its centre is a mean and needn't be a level. Weight in a distant band can pull a mark far out, and the centre too.", "Densities of states are of both spins, and are converged to about 5%, except beside narrow peaks and in dips. Those at the Fermi level are averaged over about 0.1 eV, so beside a steep edge they take in its tail.", "The empty d shell of Ca is projected on for the shares, and not for the counts.", "The d shell of Ca is wide enough to take in part of the neighbours' states, so its weight at the Fermi level can be too high."], "caution": "Some of these results are doubtful; see the notes after them.", "values": {"filled_shells": {"Zn 3d": {"electrons_per_atom": 9.9, "centre_eV": -8.24, "lower_mark_eV": -8.7, "upper_mark_eV": -7.8}, "Al 3p": {"electrons_per_atom": 2.6, "centre_eV": -4.27, "lower_mark_eV": -8.8, "upper_mark_eV": -1.0}}, "states_at_the_fermi_level_per_eV_per_atom": 0.37, "mean_states_per_eV_per_atom_in_ranges_from_the_fermi_level": {"−1.5 to 0 eV": 0.28, "−0.3 to 0 eV": 0.34, "0 to 0.3 eV": 0.37, "0 to 1.5 eV": 0.4}, "shares_at_the_fermi_level_percent": {"Al 3p": 41, "Ca 3d": 7, "Zn 3d": 2, "the rest": 50}, "states_at_the_fermi_level_per_eV_per_atom_of_its_element": {"Ca 3d": 0.33, "Zn 3d": 0.017, "Al 3p": 0.28}}, "structure": {"cell": {"a": 5.151, "b": 9.058, "c": 9.24}, "sites": [["Ca", "2a", 0, 0, 0], ["Zn", "2b", 0, 0.5, 0.2804], ["Zn", "8e", 0.2491, 0.2523, 0.2491], ["Al", "2a", 0, 0, 0.3549], ["Al", "2a", 0, 0, 0.6426], ["Al", "2b", 0, 0.5, 0.7192], ["Al", "4d", 0, 0.2813, 0.4993], ["Al", "4d", 0, 0.3541, 0.9984]], "relaxed_in": "r²SCAN", "starting_structure": "a calculated one from the Alexandria database"}, "ground_state": {"method": "r²SCAN", "program": "our DFT code", "energy_above_hull_meV_per_atom": 69, "magnetic_order": "none"}, "notes_on_the_results": {"notes": ["Within 1.5 eV of the Fermi level the density of states, per eV and atom and averaged over about 0.1 eV, is highest (0.44) at +0.70 eV. Within 1.5 eV of the Fermi level it is lowest (0.25) at −1.00 eV.", "The rest of the states lies in shells that aren't named, such as most elements' outer s, or in no orbital, as between the atoms. At the Fermi level it is so large that the named shells are a poor description. Most metals' empty p shells aren't projected on, so their neighbours' counts and shares take in part of that weight."]}, "run_times": {"this_property": ["Our DFT code, r²SCAN single point with density of states, 2 runs (13 atoms, 8×8×8 k-mesh, 15×15×15 k-mesh for the density of states): 63 to 78 s each on 16 vCPUs (AMD EPYC).", "Of these, the runs added for the analysis of the shells (methods run: r²SCAN) used 21 vCPU-minutes.", "Of these, the runs added for the analysis of the Fermi level (methods run: r²SCAN) used 17 vCPU-minutes.", "A calculation may also rest on runs that weren't added for it."]}}